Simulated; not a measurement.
{"formula": "C3H18N3Na3O9S3", "space_group": "R-3", "property": "band gap under pressure", "method": {"name": "r²SCAN+rVV10, from cells of slightly less and more volume with the shape and atoms relaxed, at 0 K", "program": "dft", "known_error": "In our tests of r²SCAN on nine mostly stiff crystals without moments, the gap's dE/d ln V was on average 1.0 eV from the measured one and its dE/dP 7 meV per GPa, though a soft crystal's error per GPa can be many times that."}, "notes": ["The remaining notes are on the crystal's structure and ground state.", "The gap in r²SCAN+rVV10 is typically 20 to 30% too narrow, by our tests."], "caution": "Some of these results are doubtful; see the notes after them.", "structure": {"cell": {"a": 17.378, "c": 9.458}, "sites": [["Na", "18f", 0.0316, 0.4244, 0.4302], ["C", "18f", 0.0385, 0.9501, 0.2619], ["O", "18f", 0.0124, 0.7087, 0.6883], ["O", "18f", 0.0816, 0.5394, 0.254], ["O", "18f", 0.0918, 0.5546, 0.5806], ["N", "18f", 0.0394, 0.9487, 0.737], ["H", "18f", 0.0318, 0.2747, 0.2866], ["H", "18f", 0.0385, 0.609, 0.3075], ["H", "18f", 0.0786, 0.8929, 0.8616], ["H", "18f", 0.0929, 0.9001, 0.6321], ["H", "18f", 0.0937, 0.5438, 0.1527], ["H", "18f", 0.1081, 0.557, 0.6796], ["S", "18f", 0.0874, 0.8849, 0.2542]], "relaxed_in": "r²SCAN+rVV10", "starting_structure": "a calculated one from the Materials Project"}, "values": {"gap_slope_with_pressure_meV_per_GPa": -32.5, "gap_slope_with_log_volume_eV": 0.81, "least_direct_gap_slope_with_log_volume_eV": 0.46, "hydrostatic_bulk_modulus_GPa": 24.8}, "ground_state": {"method": "r²SCAN+rVV10", "program": "dft", "energy_above_hull_meV_per_atom": 56, "band_gap_eV": 3.31, "magnetic_order": "none"}, "notes_on_the_results": {"notes": ["With 2% less and more volume (steps of 0.02 in ln V), and the shape and atoms relaxed, the pressure changes by +0.52 and −0.47 GPa, which is a bulk modulus of 24.8 GPa. Each 1% of volume changes a by 0.31% and c by 0.38%.", "The r²SCAN+rVV10 gap changes by −20 meV when squeezed and by +12 meV when stretched, so dE/d ln V is 0.81 eV and dE/dP is −32.5 meV per GPa. The two sides differ, so that slope is rough.", "The least direct gap changes by −9 meV when squeezed and by +9 meV when stretched, so its dE/d ln V is 0.46 eV and its dE/dP is −18.6 meV per GPa.", "A slope of under 1 eV in the volume is within the method's error, so even its sign is unsure."]}, "run_times": {"this_property": ["r²SCAN+rVV10 relaxation in a fixed cell, 5 runs (78 atoms, 4×4×4 k-mesh): from 21 s (1 step) to 64 s (6 steps) on 16 vCPUs (AMD EPYC), summing to 3.3 min.", "r²SCAN+rVV10 single point with band energies, 3 runs (78 atoms, 3×3×3 k-mesh, bands at 32 k-points): 21 to 27 s each on 16 vCPUs (AMD EPYC), summing to 74 s.", "Together these used 73 vCPU-minutes."]}}